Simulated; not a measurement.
{"formula": "Zn2VO4", "space_group": "P4_122", "property": "dielectric response", "method": {"name": "r²SCAN+U (U = 1 eV on V) finite displacements for the vibrations and the Born charges, by forces and Berry phases, and HSE06 perturbation theory for the electronic permittivity, at 0 K, in its magnetic order and averaged over that order's domains", "program": "dft", "known_error": "In our tests of this method on magnetic insulators in which HSE06 gave a value, most of them with a U, the electronic permittivity was typically 5% from the measured one (12 crystals, whose mean errors reached 10%), and the static one typically 7% (15, many measured at room temperature, whose mean errors reached 21%)."}, "notes": ["Perturbation theory here doesn't take r²SCAN with spin, so the electronic permittivity is HSE06's, on the same structure.", "The indices and the reflectance, at normal incidence, hold well below the gap and above the vibrations, and the polarisability is by Clausius and Mossotti's relation. A single permittivity is a mean over directions, and the single index and the reflectance follow from the mean electronic permittivity. The principal indices are listed lowest first, and the birefringence is their spread.", "Tensors have x along a and y in the plane of a and b, and a Born tensor is that of the atom at its site's listed position, with a row for each direction of the field. An element's sites are numbered in the structure's order.", "The listed frequencies are harmonic, at Γ and transverse, with each degenerate set given once, and a negative one is imaginary. Stability away from Γ wasn't calculated.", "The remaining notes are on the crystal's structure and ground state.", "r²SCAN+U can choose the wrong magnetic order, or give one to a crystal that really has none.", "A U can give moments to a compound with one d electron that really has none, as it does the metal SrVO₃, and VO₂, whose ions really pair."], "caution": "Some of these results are doubtful; see the notes after them.", "values": {"static_permittivity": null, "electronic_permittivity": 4.7, "ionic_permittivity": null, "refractive_index": 2.17, "principal_refractive_indices": [2.141, 2.182, 2.182], "birefringence": 0.041, "reflectance_below_the_gap": 0.136, "electronic_polarisability_Å3_per_formula_unit": 9.74, "static_permittivity_tensor": null, "electronic_permittivity_tensor": [[4.76, 0, 0], [0, 4.76, 0], [0, 0, 4.58]], "born_charges_e": [{"site": "Zn1", "mean": 2.32, "tensor": [[3.05, 0, -0.69], [0, 1.64, 0], [-0.42, 0, 2.26]]}, {"site": "Zn2", "mean": 2.42, "tensor": [[2.46, -0.3, 0.33], [-0.3, 2.46, -0.33], [-0.09, 0.09, 2.35]]}, {"site": "V", "mean": 5.15, "tensor": [[5.9, 0, 1.35], [0, 4.8, 0], [1.54, 0, 4.74]]}, {"site": "O1", "mean": -2.53, "tensor": [[-2.85, -0.74, -0.15], [-1.02, -2.96, 0.15], [-0.08, 0.28, -1.79]]}, {"site": "O2", "mean": -2.41, "tensor": [[-2.09, 0.31, -0.09], [0.51, -2.25, 0.28], [-0.19, 0.22, -2.89]]}], "infrared_active_frequencies_cm-1": [-237, -130, 108, 109, 136, 146, 154, 163, 179, 196, 218, 220, 237, 269, 273, 290, 317, 322, 353, 363, 375, 384, 437, 475, 502, 528, 563, 574, 601, 644, 683], "permittivity_that_each_adds": null, "other_optical_frequencies_cm-1": [-247, 98, 108, 115, 115, 145, 163, 170, 171, 261, 268, 277, 293, 296, 305, 306, 349, 374, 397, 435, 465, 468, 516, 521, 545, 546, 608, 646, 657, 707], "highest_polar_longitudinal_frequency_cm-1": 733}, "structure": {"cell": {"a": 5.943, "c": 8.365}, "sites": [["Zn", "4a", 0, 0.2468, 0], ["Zn", "4c", 0.2524, 0.2524, 0.375], ["V", "4b", 0.5, 0.2437, 0], ["O", "8d", 0.0264, 0.269, 0.7501], ["O", "8d", 0.2695, 0.486, 0.9828]], "relaxed_in": "r²SCAN+U (U = 1 eV on V)", "starting_structure": "a calculated one from the Alexandria database"}, "ground_state": {"method": "r²SCAN+U", "program": "dft", "energy_above_hull_meV_per_atom": 19, "magnetic_order": "antiferromagnetic"}, "notes_on_the_results": {"notes": ["The static permittivity is too unsure to count as a result. A vibration at Γ is imaginary, at 247i cm⁻¹, so in r²SCAN+U the crystal would distort, unless zero-point motion or heat holds it. The ions' response holds only at a minimum. Moving the atoms along the vibration at 247i cm⁻¹ would lower the space group to C222_1. From the electrons and the real vibrations alone, the static permittivity would be 18.4 in the plane of a and b and 14.6 along c, with a mean of 17.1. That leaves out a polar vibration that came out imaginary or at zero, so a real crystal's value may be far higher for a field along that vibration's dipole.", "The lowest optical vibration's kinetic energy is 83% O, and the highest one's 98% O.", "By site, the lowest vibration's kinetic energy is 47% O1 and 37% O2.", "Where the gap without exact exchange is narrow or closed, as it is here, HSE06's electronic permittivity can be far off.", "For comparison, the crystal was relaxed again and calculated wholly in PBEsol, with a U of 2.4 eV on V. Its volume there is 0.4% smaller, and its space group is C222_1. Its gap on the k-mesh is then 1.20 eV. That gives a mean electronic permittivity of 5.94 and a static one of 22.8, with the lowest vibration at 77 cm⁻¹. That relaxation, and any run in PBEsol with phonons or Berry phases, count in this record's times, but not in its values."]}, "run_times": {"this_property": ["r²SCAN+U finite-difference Γ-point phonons with their ground state (28 atoms, 72 k-points, spin-polarised): 60 min on 16 vCPUs (AMD EPYC).", "r²SCAN+U single point with Berry-phase polarisation, 44 runs (28 atoms, 245 k-points, spin-polarised): 70 s to 3.2 min each on 16 vCPUs (AMD EPYC), summing to 1.8 h.", "HSE06 single point (28 atoms, 36 k-points, spin-polarised): 16 min on 16 vCPUs (AMD EPYC).", "HSE06 DFPT permittivity and Born charges with their ground state (28 atoms, 36 k-points, further k-points of its own for the field's response, spin-polarised): 15 min on 32 vCPUs (AMD EPYC).", "PBEsol+U single point, 4 runs (28 atoms, spin-polarised): from 37 s to 44 s (both of those: 32 k-points) on 4 vCPUs (AMD EPYC), summing to 2.8 min.", "PBEsol+U single point (28 atoms, 150 k-points, spin-polarised): 70 s on 16 vCPUs (AMD EPYC).", "PBEsol+U search for the lowest filling of the orbitals, 2 runs (28 atoms, 8 k-points, spin-polarised, light settings): 2.1 to 7.3 min each on 4 vCPUs (AMD EPYC).", "PBEsol+U relaxation, 2 runs (28 atoms, spin-polarised): 32 s (32 k-points, 7 steps) and 73 s (36 k-points, 14 steps) on 16 vCPUs (AMD EPYC).", "PBEsol+U single point with band energies, 3 runs (28 atoms, 150 k-points, spin-polarised): from 60 s (bands at 49 k-points) to 67 s (bands at 79 k-points) on 16 vCPUs (AMD EPYC), summing to 3.1 min.", "PBEsol+U DFPT Γ-point phonons, permittivity and Born charges with their ground state (28 atoms, 72 k-points, further k-points of its own for the field's response, spin-polarised): 10 min on 16 vCPUs (AMD EPYC).", "Together these used 62 vCPU-hours."]}}